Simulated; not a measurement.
{"formula": "BaPd2As2", "space_group": "I4/mmm", "property": "sound speeds, the Debye temperature, and rough estimates of the thermal conductivity", "method": {"name": "Christoffel's equation for sound, starting from the crystal as relaxed in LAK", "program": "VASP 6.6.1", "run_in": "LAK", "by_quantity": ["Debye temperature, longitudinal speed of sound, transverse speed of sound: LAK, from the elastic constants"], "in_general": "The elastic constants, from strained cells in the ground state's own method, give the speeds and the Debye temperature. Cahill's model gives the conductivity of a glass, and Slack's formula a rough one for the crystal, with no scattering calculated and the anharmonicity guessed from Poisson's ratio. In our test on 51 measured crystals, with r²SCAN's elastic constants, Slack's was typically off by a factor of 2.6, either way. The ground state's own program gives the stresses. Our own scripts fit the elastic constants to them, and apply the published formulas."}, "caution": "Some of these results are doubtful; see the notes after them.", "values": {"longitudinal_sound_speed_of_a_polycrystal_in_km/s": 3.91, "shear_sound_speed_of_a_polycrystal_in_km/s": 2.11, "Debye_mean_of_the_sound_speeds_in_km/s": 2.34, "highest_sound_speed_in_any_direction_in_km/s": 4.08, "lowest_sound_speed_in_any_direction_in_km/s": 1.78, "acoustic_impedance_of_a_polycrystal_in_MRayl": 29.0, "Debye_temperature_from_the_elastic_constants_in_K": 247, "least_lattice_thermal_conductivity_at_300_K_by_Cahill's_model_in_W/(m_K)": 0.54, "lattice_thermal_conductivity_at_300_K_by_Slack's_formula_in_W/(m_K)": null}, "structure": {"cell": {"a": 4.614, "c": 10.507}, "sites": [["Ba", "2a", 0, 0, 0], ["Pd", "4d", 0, 0.5, 0.25], ["As", "4e", 0, 0, 0.3741]], "relaxed_in": "LAK", "starting_structure": "a calculated one from the Materials Project"}, "notes_on_the_results": {"notes": ["Sound, from the elastic constants by VASP's LAK: in a polycrystal 3.91 km/s lengthwise and 2.11 in shear, from a bulk modulus of 69.7 GPa, a shear modulus of 33.0 GPa and a density of 7.42 g/cm³. Its acoustic impedance is 29.0 MRayl.", "The three waves' speeds in km/s are 4.05, 2.27 and 1.91 along a; 3.66, 2.27 and 2.27 along c. Over all directions they range from 1.78 to 4.08.", "Debye temperature: 247 K, from a mean speed of 2.34 km/s, which is over the single crystal's directions and weights the slowest waves most.", "Cahill's model gives 0.54 W/(m K) at 300 K for the conductivity that its lattice would have as a glass, which is roughly the least that it could have.", "In LAK it is a metal, whose electrons carry and scatter heat, so Slack's estimate is left out.", "A strain moves atoms by up to 0.13 Å, so a constant may depend on the strain's size."]}, "run_times": {"this_calculation": ["The learned potential PET-OMat, finite-difference Hessian to precondition DFT's relaxation, 5 runs (5 atoms): 10 to 11 s each on 4 vCPUs, summing to 52 s.", "VASP, LAK relaxation in a fixed cell for the elastic constants, 4 runs (5 atoms, 15×15×15 k-mesh): from 10 min (4 steps) to 2.3 h (12 steps) on 32 vCPUs (AMD EPYC), summing to 4.7 h.", "VASP, LAK relaxation in a fixed cell for the elastic constants (5 atoms, 15×15×15 k-mesh, 3 steps): 8.2 min on 16 vCPUs (Intel Xeon).", "VASP, LAK single point for the elastic constants (5 atoms, 15×15×15 k-mesh): 4.2 min on 16 vCPUs (Intel Xeon).", "Together these used 155 vCPU-hours."]}}